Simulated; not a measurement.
{"formula": "Ba2CuTaO6", "space_group": "Fm-3m", "property": "magnetic ground state among collinear orders", "method": {"name": "r²SCAN", "program": "dft", "known_error": "On insulators without a U in our tests, it told rightly whether a magnet has a net moment or is an antiferromagnet in 124 of 135, missed measured ordered moments by 0.4 μB on average, and gave an order to 9 of 22 that really have none. Its competing phases and elements may have used one too. Put on one zero, their energies agreed within 0.13 meV per atom in nine of ten, but about one magnetic run in fifty ended in another state."}, "notes": ["The moments are spins alone, and a site's is that within a sphere whose radius is about 0.4 of its atom's shortest bond.", "The values with spin–orbit coupling rest on a further run, with no atom moved and the spins started along c. All the others leave it out."], "caution": "Some of these results are doubtful; see the notes after them.", "structure": {"cell": {"a": 8.064}, "sites": [["Ba", "8c", 0.25, 0.25, 0.25], ["Cu", "4a", 0, 0, 0], ["Ta", "4b", 0.5, 0.5, 0.5], ["O", "24e", 0.253, 0, 0]], "relaxed_in": "r²SCAN", "starting_structure": "a calculated one from the Alexandria database"}, "values": {"magnetic_order": "antiferromagnetic", "kind_of_order_is_decided_in_this_method": true, "net_moment_μB_per_formula_unit": 0.0, "site_moments_μB": {"Cu": [0.98, -0.98], "O": [0.11, -0.11]}, "with_spin_orbit": {"sizes_of_spin_moments_μB": {"Cu": 0.98}}, "without_it_on_the_same_k_points": {"sizes_of_spin_moments_μB": {"Cu": 0.98}}, "list_of_orders": [{"order": "the ground state's order (spins opposed in half of the Cu–Cu pairs at 5.70 Å)", "energy_meV_per_magnetic_atom": -113}, {"order": "parallel spins", "energy_meV_per_magnetic_atom": 0}, {"order": "spins opposed in 2/3 of the Cu–Cu pairs at 5.70 Å", "energy_meV_per_magnetic_atom": 5.5}, {"order": "no moments", "energy_meV_per_magnetic_atom": 336}]}, "ground_state": {"method": "r²SCAN", "program": "dft", "energy_above_hull_meV_per_atom": 36}, "notes_on_the_results": {"notes": ["By their coarse meshes of k-points, the list's energies can be several meV off.", "Spins are opposed in half of the Cu–Cu pairs at 5.70 Å and in all at 8.06 Å. The spins form alternating (111) layers, 4.7 Å apart.", "This is the lowest state found from four collinear starts. The list's distances and energies, per Cu, are from rougher runs with fewer k-points, on the structure relaxed from parallel spins. With the full k-points, and relaxed only where that promised a gain, this state lies 112 meV per Cu below parallel spins. Relaxing this order promised next to no gain, so its structure is the one to which the parallel start relaxed. In the list, the state at +336 is a metal.", "Without a U, the gap in r²SCAN of a compound with moments on an open d shell can be several times too narrow."]}}